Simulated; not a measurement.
{"formula": "C11H13BrN2O2S2", "space_group": "P-1", "property": "electric field gradients and quadrupole couplings", "method": {"name": "r²SCAN+rVV10", "program": "dft", "known_error": "In our tests on 74 crystals, 83 quadrupole couplings of various elements lay typically 10% from the measured ones, and within 25% four times in five, though small ones can be far off."}, "notes": ["The gradients are for atoms at rest. Vzz is the tensor's principal value of largest size. A coupling is the size of eQVzz/h, for the isotope's tabulated quadrupole moment Q (Stone, IAEA, INDC(NDS)-0833, 2021). A site's number counts its element's sites in the structure's order.", "Our tests had no ²H, and no ¹⁴N in a molecule. Where water or a CH₃, NH₃ or NH₄ group turns, a measured coupling is an average, and can be far smaller.", "The remaining notes are on the crystal's structure and ground state.", "In a crystal of molecules, the gap in r²SCAN+rVV10 was typically 35 to 45% narrower than by G₀W₀ in our tests."], "caution": "Some of these results are doubtful; see the notes after them.", "values": {"sites": {"C1": {"Vzz_1e21_V_per_m2": 4.77, "asymmetry": 0.06}, "C2": {"Vzz_1e21_V_per_m2": 2.12, "asymmetry": 0.61}, "C3": {"Vzz_1e21_V_per_m2": 2.85, "asymmetry": 0.05}, "C4": {"Vzz_1e21_V_per_m2": 1.48, "asymmetry": 0.23}, "C5": {"Vzz_1e21_V_per_m2": -3.0, "asymmetry": 0.24}, "C6": {"Vzz_1e21_V_per_m2": -3.1, "asymmetry": 0.9}, "C7": {"Vzz_1e21_V_per_m2": -2.84, "asymmetry": 0.41}, "C8": {"Vzz_1e21_V_per_m2": 2.6, "asymmetry": 0.43}, "C9": {"Vzz_1e21_V_per_m2": 4.8, "asymmetry": 0.13}, "C10": {"Vzz_1e21_V_per_m2": 1.54, "asymmetry": 0.09}, "C11": {"Vzz_1e21_V_per_m2": 1.83, "asymmetry": 0.29}, "H1": {"Vzz_1e21_V_per_m2": 2.79, "asymmetry": 0.1, "isotope": "2H", "quadrupole_coupling_size_MHz": 0.193, "highest_NQR_line_MHz": 0.149}, "H2": {"Vzz_1e21_V_per_m2": 2.81, "asymmetry": 0.05, "isotope": "2H", "quadrupole_coupling_size_MHz": 0.194, "highest_NQR_line_MHz": 0.148}, "H3": {"Vzz_1e21_V_per_m2": 2.76, "asymmetry": 0.05, "isotope": "2H", "quadrupole_coupling_size_MHz": 0.191, "highest_NQR_line_MHz": 0.146}, "H4": {"Vzz_1e21_V_per_m2": 2.7, "asymmetry": 0.08, "isotope": "2H", "quadrupole_coupling_size_MHz": 0.186, "highest_NQR_line_MHz": 0.143}, "H5": {"Vzz_1e21_V_per_m2": 2.94, "asymmetry": 0.1, "isotope": "2H", "quadrupole_coupling_size_MHz": 0.203, "highest_NQR_line_MHz": 0.157}, "H6": {"Vzz_1e21_V_per_m2": 2.69, "asymmetry": 0.08, "isotope": "2H", "quadrupole_coupling_size_MHz": 0.186, "highest_NQR_line_MHz": 0.143}, "H7": {"Vzz_1e21_V_per_m2": 2.82, "asymmetry": 0.23, "isotope": "2H", "quadrupole_coupling_size_MHz": 0.195, "highest_NQR_line_MHz": 0.157}, "H8": {"Vzz_1e21_V_per_m2": 2.69, "asymmetry": 0.1, "isotope": "2H", "quadrupole_coupling_size_MHz": 0.186, "highest_NQR_line_MHz": 0.144}, "H9": {"Vzz_1e21_V_per_m2": 2.81, "asymmetry": 0.05, "isotope": "2H", "quadrupole_coupling_size_MHz": 0.194, "highest_NQR_line_MHz": 0.148}, "H10": {"Vzz_1e21_V_per_m2": 2.66, "asymmetry": 0.11, "isotope": "2H", "quadrupole_coupling_size_MHz": 0.184, "highest_NQR_line_MHz": 0.143}, "H11": {"Vzz_1e21_V_per_m2": 2.9, "asymmetry": 0.08, "isotope": "2H", "quadrupole_coupling_size_MHz": 0.2, "highest_NQR_line_MHz": 0.154}, "H12": {"Vzz_1e21_V_per_m2": 2.67, "asymmetry": 0.09, "isotope": "2H", "quadrupole_coupling_size_MHz": 0.184, "highest_NQR_line_MHz": 0.142}, "H13": {"Vzz_1e21_V_per_m2": 2.76, "asymmetry": 0.1, "isotope": "2H", "quadrupole_coupling_size_MHz": 0.191, "highest_NQR_line_MHz": 0.148}, "O1": {"Vzz_1e21_V_per_m2": 17.1, "asymmetry": 0.58, "isotope": "17O", "quadrupole_coupling_size_MHz": 10.6, "highest_NQR_line_MHz": 3.0}, "O2": {"Vzz_1e21_V_per_m2": 17.4, "asymmetry": 0.66, "isotope": "17O", "quadrupole_coupling_size_MHz": 10.8, "highest_NQR_line_MHz": 3.03}, "N1": {"Vzz_1e21_V_per_m2": -7.8, "asymmetry": 0.66, "isotope": "14N", "quadrupole_coupling_size_MHz": 3.86, "highest_NQR_line_MHz": 3.53}, "N2": {"Vzz_1e21_V_per_m2": -10.0, "asymmetry": 0.51, "isotope": "14N", "quadrupole_coupling_size_MHz": 4.95, "highest_NQR_line_MHz": 4.34}, "S1": {"Vzz_1e21_V_per_m2": -20.1, "asymmetry": 0.91, "isotope": "33S", "quadrupole_coupling_size_MHz": 33.7, "highest_NQR_line_MHz": 19.0}, "S2": {"Vzz_1e21_V_per_m2": 19.4, "asymmetry": 0.85, "isotope": "33S", "quadrupole_coupling_size_MHz": 32.5, "highest_NQR_line_MHz": 18.1}, "Br": {"Vzz_1e21_V_per_m2": 75.3, "asymmetry": 0.08, "Vzz_axis": "towards a neighbouring C", "isotope": "79Br", "quadrupole_coupling_size_MHz": 562, "highest_NQR_line_MHz": 281}}}, "structure": {"cell": {"a": 5.189, "b": 11.38, "c": 12.393, "alpha": 103.88, "beta": 101.03, "gamma": 103.59}, "sites": [["C", "2i", 0.0045, 0.261, 0.0698], ["C", "2i", 0.0318, 0.7235, 0.5313], ["C", "2i", 0.1351, 0.0784, 0.3633], ["C", "2i", 0.2193, 0.3399, 0.8995], ["C", "2i", 0.239, 0.229, 0.9239], ["C", "2i", 0.3309, 0.3743, 0.8142], ["C", "2i", 0.3703, 0.1511, 0.8607], ["C", "2i", 0.4119, 0.6598, 0.3338], ["C", "2i", 0.465, 0.0284, 0.1596], ["C", "2i", 0.4632, 0.3003, 0.751], ["C", "2i", 0.4789, 0.1872, 0.7763], ["H", "2i", 0.0575, 0.7892, 0.8707], ["H", "2i", 0.0603, 0.0963, 0.2824], ["H", "2i", 0.1086, -0.0224, 0.3497], ["H", "2i", 0.1422, 0.3554, 0.1184], ["H", "2i", 0.1194, 0.4, 0.9466], ["H", "2i", 0.1756, 0.7316, 0.9873], ["H", "2i", 0.1578, 0.5749, 0.4555], ["H", "2i", 0.2532, 0.9712, 0.1444], ["H", "2i", 0.3502, 0.1321, 0.4021], ["H", "2i", 0.4163, 0.5674, 0.3431], ["H", "2i", 0.4187, 0.8701, 0.2725], ["H", "2i", 0.4397, 0.9297, 0.7479], ["H", "2i", 0.4643, 0.1013, 0.117], ["O", "2i", 0.1438, 0.1876, 1.0056], ["O", "2i", 0.3811, 0.0466, 0.8927], ["N", "2i", 0.1675, 0.6682, 0.4626], ["N", "2i", 0.2927, 0.7271, 0.395], ["S", "2i", 0.067, 0.882, 0.5388], ["S", "2i", 0.151, 0.3565, 0.398], ["Br", "2i", 0.2868, 0.5263, 0.7847]], "relaxed_in": "r²SCAN+rVV10", "starting_structure": "a measured one from the Crystallography Open Database"}, "ground_state": {"method": "r²SCAN+rVV10", "program": "dft", "energy_above_hull_meV_per_atom": 305, "magnetic_order": "none"}, "notes_on_the_results": {"notes": ["By Löwdin's projections, Br's p orbital along the axis of Vzz holds 1.20 electrons, and the two across it 1.94 each on average. These counts move charge from anions to cations, so they compare only between sites with like neighbours, and to about 0.03 electron. In our tests such counts followed large changes of a gradient, but not always those of about 10%.", "Where the asymmetry is near 1, Vzz's sign and axis say little.", "The remaining notes are on the crystal's structure and ground state.", "Its volume ends 6% smaller than in the measured structure from which it began. The calculation leaves out thermal and zero-point expansion."]}, "run_times": {"this_property": ["r²SCAN+rVV10 single point with electric field gradients (62 atoms, 80 k-points): 32 s on 16 vCPUs (AMD EPYC).", "r²SCAN+rVV10 single point (62 atoms, 80 k-points): 52 s on 16 vCPUs (AMD EPYC).", "Together these used 22 vCPU-minutes."]}}